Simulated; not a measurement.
{"material": "amorphous SiO₂/largely crystalline HfO₂ with an oxide layer of 75% Ba and 25% Gd", "family": "dipole layers between amorphous silica and largely crystalline hafnia", "design": {"dopant": "Gd", "codopant": "Ba", "share": 75}, "added_cations_1e14_per_cm2": {"Ba": 5.44, "Gd": 1.81}, "method": "Learned potentials made this structure. NEP89 quenched the two films, and PET-MAD relaxed them, and then, with every mass set to 25 u, melted the middle of the stack at 5000 K, held it at 3200 K for 4.5 ps, cooled it to 1400 K in 9 ps and then to 100 K, and relaxed it. r²SCAN in VASP at 420 eV (PAW, Γ point, dipole correction) then relaxed it for up to 12 steps, towards 0.12 eV/Å. Atoms tagged 0 stayed where the potentials put them, and those tagged 2 moved as one body. A threshold shift is the vacuum step of a blank, which is the same stack with a layer of HfO₂, less this stack's. The learned potential is poor for open 4f shells, so it melted Y in place of Gd, and only the DFT relaxation tells the two apart. There Gd is trivalent, with its 4f electrons held in the core, so their levels are left out of the gap. Our DFT code has no PAW file of Eu, Gd or Yb with 4f in the core, so VASP calculated these cells. The undoped ones are our DFT code's.", "check_against_measurements": "This method missed its check: for six elements, differences between mean shifts were 0.32 V off, where 0.25 was allowed and predicting no change gives 0.44. That supports a large change's direction, and not its size. The other quantities are unchecked. No measured shift was compared for Ba. Measured with Gd alone, in other stacks: about −0.35 V from a cap of unknown dose, though +0.11 V without the gate's silicon overlayer (Caraveo-Frescas et al., Applied Physics Letters, 2012).", "limits": "There is no silicon channel, gate metal or fixed charge, and the layer was put at the interface by hand. The potentials have no explicit long-range electrostatics. PET-MAD's energies favour large dipoles more than r²SCAN's do, so it probably exaggerates differences between layers. The slab's free faces can set its gap. The melt's height is fixed by an assumed volume for each oxide, which the added thickness mostly repeats.", "note": "This is one small glass. Its step scatters from glass to glass by 0.6 to 1.2 V, depending on the layer, so only the mean of many is a prediction. A state's shares are of its weight inside VASP's PAW spheres, and another division would give other shares.", "zero_of_the_shifts": "The blank only adds HfO₂ to HfO₂, which should shift nothing, yet its vacuum step lies 0.26 ± 0.05 V from that of the stack with no layer, for an unknown cause. So the zero of these shifts is unsure by about that much, and those from the blank were mostly more negative than the measured ones.", "threshold_shift_of_all_cells_V": {"mean": -1.005, "standard_error": 0.079, "cells": 126, "mean_from_the_stack_with_no_layer": -0.74}, "r2SCAN": {"vacuum_step_hafnia_less_silica_eV": -0.12, "slab_gap_eV": 3.704, "highest_filled_state_shares": {"O": 0.93, "Si": 0.0, "Hf": 0.07, "Ba": 0.0, "Gd": 0.0}, "lowest_empty_state_shares": {"O": 0.26, "Si": 0.0, "Hf": 0.72, "Ba": 0.01, "Gd": 0.01}, "threshold_shift_V": -1.555, "largest_force_left_eV_per_angstrom": 0.259, "dopants": {"Ba": {"effective_coordination_number": 5.87, "oxygen_bond_angstrom": 2.721, "share_of_its_oxygens_on_Si": 0.36, "share_of_its_oxygens_on_Hf": 0.7}, "Gd": {"effective_coordination_number": 4.47, "oxygen_bond_angstrom": 2.236, "share_of_its_oxygens_on_Si": 0.67, "share_of_its_oxygens_on_Hf": 0.44}}, "Si_O_Si_bridges": 43, "oxygens_on_one_Si": 10, "O_O_bonds": 0}, "structure_from_the_learned_potentials": {"cell_angstrom": [10.5, 10.5, 30.0], "elements": "O O O Si O O O Si Si Si O O O O Si O O O O O O O O O O Si Si O O O Si Si O Si O O Si O O O Si Si Si O Si O O Si O O O O O O O O Si O Si O O Si Si O Si O Si Si O Si O O O Hf O O Hf O O Hf O O O Hf O O Hf Hf Hf O O Hf Hf O O O Hf Hf O O O O O O O Hf O Hf Hf Hf O O O O O O O Hf O O Hf O O Hf O Hf O O O Hf Hf O Hf O O O O O O O O Hf Hf O O Ba O O O Ba Gd Ba O O Gd Ba O Ba O O Ba", "tags": "10011101101011011000001010011010111000100000101001110010001011000011011122122111111212222111221121222212211112121222111122112111111121211222212111111111111111111", "positions_angstrom": [[4.755, 4.851, 15.295], [8.244, 7.063, 5.406], [1.873, 1.411, 7.226], [1.806, 3.411, 11.501], [1.264, 4.727, 12.309], [2.172, 6.341, 10.468], [1.326, 9.439, 7.495], [7.051, 5.809, 11.297], [9.819, 2.63, 9.847], [7.905, 9.722, 8.702], [7.237, 4.267, 11.932], [9.821, 8.393, 6.685], [3.206, 6.249, 12.969], [0.978, 1.662, 14.288], [4.308, 3.884, 6.615], [1.945, 10.342, 12.438], [5.307, 3.35, 10.59], [9.495, 9.501, 9.032], [7.973, 9.884, 5.491], [5.726, 4.216, 5.892], [7.394, 2.097, 5.759], [3.8, 10.243, 7.72], [2.619, 2.465, 12.518], [7.485, 3.846, 7.808], [7.34, 5.753, 9.673], [7.238, 3.66, 6.195], [0.405, 1.994, 6.975], [0.533, 2.603, 10.918], [8.098, 6.758, 12.011], [1.698, 5.361, 7.962], [4.484, 7.238, 12.519], [2.68, 9.256, 8.343], [2.775, 3.888, 10.321], [3.204, 9.814, 11.426], [8.749, 1.621, 10.492], [7.784, 0.582, 7.821], [1.443, 4.853, 6.431], [3.001, 4.612, 5.921], [7.163, 3.511, 15.266], [8.394, 4.509, 5.417], [8.338, 4.94, 8.666], [3.43, 1.327, 7.615], [1.965, 6.646, 8.901], [0.536, 7.417, 8.958], [7.786, 0.538, 11.218], [4.382, 4.26, 8.219], [9.334, 4.16, 9.691], [0.031, 8.687, 8.087], [7.431, 8.528, 7.663], [2.548, 9.788, 9.902], [3.6, 8.243, 11.595], [8.51, 10.206, 12.376], [0.649, 3.451, 6.338], [0.347, 5.81, 5.628], [7.155, 10.014, 10.105], [4.195, 2.248, 6.528], [9.213, 5.822, 5.943], [9.158, 5.789, 7.57], [5.554, 3.547, 14.905], [9.852, 1.128, 6.095], [5.133, 8.042, 13.752], [2.242, 1.145, 13.43], [8.248, 0.815, 6.267], [3.086, 7.684, 8.282], [8.273, 8.459, 6.248], [10.147, 2.132, 8.37], [1.813, 6.288, 12.053], [4.092, 3.39, 9.554], [3.798, 1.894, 9.087], [6.112, 3.082, 11.941], [0.75, 7.306, 12.696], [5.528, 6.332, 11.632], [9.23, 1.027, 22.318], [5.307, 9.863, 23.018], [7.488, 10.388, 19.949], [4.033, 2.721, 24.216], [5.506, 6.184, 22.706], [10.439, 10.116, 20.309], [9.578, 7.92, 21.912], [1.354, 6.673, 18.484], [8.408, 0.997, 17.729], [0.587, 5.998, 20.535], [10.091, 0.019, 15.785], [2.926, 7.746, 23.962], [8.102, 5.56, 19.515], [1.138, 4.397, 22.523], [5.4, 2.65, 22.676], [7.86, 0.984, 23.854], [0.468, 6.393, 22.506], [5.636, 1.04, 18.004], [4.604, 9.682, 16.091], [5.323, 0.656, 19.943], [2.686, 4.4, 23.825], [3.487, 9.701, 24.411], [9.112, 4.088, 22.075], [7.174, 7.267, 21.561], [0.068, 2.595, 22.783], [3.814, 0.857, 16.86], [6.105, 8.132, 23.508], [6.955, 5.971, 24.203], [3.892, 4.304, 22.18], [6.42, 4.369, 22.299], [3.182, 6.025, 19.035], [8.82, 9.505, 23.816], [1.232, 8.341, 23.053], [9.743, 4.474, 20.078], [8.846, 8.152, 15.059], [6.943, 2.112, 16.921], [7.197, 8.389, 19.782], [8.081, 7.605, 23.377], [8.04, 8.383, 17.958], [9.229, 2.654, 24.335], [2.454, 2.484, 16.807], [1.555, 2.73, 24.388], [1.656, 6.155, 24.267], [1.21, 0.738, 22.847], [8.188, 2.953, 19.801], [9.173, 1.197, 19.647], [5.123, 2.196, 15.769], [5.282, 5.816, 20.568], [10.317, 9.834, 22.254], [3.96, 7.774, 22.304], [2.031, 6.575, 16.574], [0.609, 1.664, 16.495], [6.244, 0.041, 24.593], [4.114, 7.472, 20.153], [5.323, 9.349, 20.88], [0.157, 4.986, 18.292], [6.444, 3.852, 17.934], [1.45, 9.939, 18.844], [6.558, 4.316, 19.857], [0.475, 8.426, 17.941], [7.992, 4.297, 23.701], [5.511, 7.929, 18.819], [6.523, 0.922, 22.289], [2.354, 8.354, 19.735], [0.183, 2.666, 20.609], [6.754, 2.736, 24.184], [9.385, 6.03, 23.713], [3.91, 0.924, 22.34], [4.111, 6.012, 24.225], [8.456, 9.644, 16.398], [2.785, 1.12, 23.986], [5.344, 2.609, 20.485], [9.94, 3.169, 16.035], [1.406, 8.678, 15.249], [2.034, 10.39, 16.954], [0.356, 1.225, 18.455], [7.205, 0.419, 15.419], [2.182, 4.438, 15.109], [5.303, 10.293, 14.092], [8.611, 5.497, 16.788], [3.344, 0.726, 14.523], [6.776, 1.579, 12.012], [9.223, 8.191, 12.928], [2.714, 3.511, 19.905], [5.3, 3.164, 13.326], [4.723, 7.135, 16.472], [3.422, 0.546, 19.112], [4.461, 0.117, 11.985], [9.013, 2.154, 13.816]]}, "structure_after_r2SCAN": {"cell_angstrom": [10.5, 10.5, 30.0], "elements": "O O O Si O O O Si Si Si O O O O Si O O O O O O O O O O Si Si O O O Si Si O Si O O Si O O O Si Si Si O Si O O Si O O O O O O O O Si O Si O O Si Si O Si O Si Si O Si O O O Hf O O Hf O O Hf O O O Hf O O Hf Hf Hf O O Hf Hf O O O Hf Hf O O O O O O O Hf O Hf Hf Hf O O O O O O O Hf O O Hf O O Hf O Hf O O O Hf Hf O Hf O O O O O O O O Hf Hf O O Ba O O O Ba Gd Ba O O Gd Ba O Ba O O Ba", "tags": "10011101101011011000001010011010111000100000101001110010001011000011011122122111111212222111221121222212211112121222111122112111111121211222212111111111111111111", "positions_angstrom": [[5.149, 4.813, 15.327], [8.244, 7.063, 5.406], [1.873, 1.411, 7.226], [1.827, 3.367, 11.439], [1.392, 4.675, 12.32], [2.212, 6.314, 10.447], [1.326, 9.439, 7.495], [7.142, 5.815, 11.257], [9.797, 2.612, 9.85], [7.905, 9.722, 8.702], [7.31, 4.253, 11.803], [9.821, 8.393, 6.685], [3.35, 6.225, 12.905], [1.299, 1.763, 14.212], [4.308, 3.884, 6.615], [2.132, 10.296, 12.457], [5.236, 3.395, 10.613], [9.495, 9.501, 9.032], [7.973, 9.884, 5.491], [5.726, 4.216, 5.892], [7.394, 2.097, 5.759], [3.8, 10.243, 7.72], [2.787, 2.388, 12.273], [7.485, 3.846, 7.808], [7.376, 5.806, 9.63], [7.238, 3.66, 6.195], [0.405, 1.994, 6.975], [0.472, 2.596, 10.978], [8.217, 6.727, 11.974], [1.698, 5.361, 7.962], [4.594, 7.236, 12.42], [2.68, 9.256, 8.343], [2.664, 3.877, 10.172], [3.315, 9.784, 11.356], [8.722, 1.585, 10.451], [7.784, 0.582, 7.821], [1.443, 4.853, 6.431], [3.001, 4.612, 5.921], [7.537, 3.456, 14.953], [8.394, 4.509, 5.417], [8.338, 4.94, 8.666], [3.43, 1.327, 7.615], [1.965, 6.646, 8.901], [0.536, 7.417, 8.958], [7.718, 0.54, 11.18], [4.382, 4.26, 8.219], [9.331, 4.148, 9.682], [0.031, 8.687, 8.087], [7.431, 8.528, 7.663], [2.537, 9.782, 9.891], [3.692, 8.204, 11.48], [8.403, 10.177, 12.335], [0.649, 3.451, 6.338], [0.347, 5.81, 5.628], [7.102, 10.012, 10.066], [4.195, 2.248, 6.528], [9.213, 5.822, 5.943], [9.158, 5.789, 7.57], [5.909, 3.511, 14.85], [9.852, 1.128, 6.095], [5.231, 8.066, 13.625], [2.526, 1.157, 13.342], [8.248, 0.815, 6.267], [3.086, 7.684, 8.282], [8.273, 8.459, 6.248], [10.147, 2.132, 8.37], [1.931, 6.231, 12.038], [4.06, 3.398, 9.546], [3.798, 1.894, 9.087], [6.135, 3.129, 11.907], [0.898, 7.27, 12.666], [5.624, 6.321, 11.559], [9.652, 0.786, 21.996], [5.728, 9.622, 22.697], [7.954, 10.127, 19.75], [4.454, 2.48, 23.895], [5.928, 5.943, 22.384], [10.908, 9.872, 20.022], [9.992, 7.688, 21.59], [1.746, 6.512, 18.22], [8.831, 0.618, 17.574], [1.003, 5.762, 20.216], [10.501, -0.232, 15.464], [3.348, 7.505, 23.641], [8.538, 5.338, 19.274], [1.56, 4.156, 22.202], [5.822, 2.41, 22.354], [8.282, 0.743, 23.532], [0.89, 6.152, 22.184], [6.171, 0.94, 17.793], [4.99, 9.697, 15.884], [5.838, 0.448, 19.664], [3.108, 4.159, 23.504], [3.909, 9.46, 24.09], [9.532, 3.849, 21.747], [7.584, 6.994, 21.263], [0.489, 2.354, 22.461], [4.241, 0.828, 16.732], [6.527, 7.891, 23.186], [7.376, 5.73, 23.882], [4.314, 4.063, 21.859], [6.842, 4.128, 21.977], [3.542, 5.812, 18.785], [9.242, 9.264, 23.495], [1.653, 8.1, 22.732], [10.174, 4.235, 19.739], [8.952, 7.946, 14.927], [7.59, 1.995, 16.684], [7.609, 8.151, 19.55], [8.503, 7.364, 23.056], [8.438, 8.136, 17.724], [9.65, 2.413, 24.014], [2.754, 2.372, 16.7], [1.977, 2.489, 24.066], [2.078, 5.914, 23.945], [1.632, 0.497, 22.526], [8.633, 2.718, 19.446], [9.608, 0.952, 19.45], [5.584, 2.126, 15.671], [5.692, 5.577, 20.247], [10.739, 9.593, 21.933], [4.381, 7.533, 21.983], [2.475, 6.456, 16.337], [0.926, 1.427, 16.328], [6.665, -0.2, 24.272], [4.531, 7.235, 19.863], [5.773, 9.101, 20.567], [0.52, 4.853, 17.938], [6.92, 3.73, 17.659], [1.904, 9.76, 18.57], [6.992, 4.1, 19.584], [0.902, 8.283, 17.648], [8.414, 4.056, 23.38], [5.942, 7.685, 18.549], [6.945, 0.681, 21.968], [2.824, 8.165, 19.386], [0.609, 2.438, 20.32], [7.175, 2.495, 23.862], [9.806, 5.789, 23.392], [4.331, 0.683, 22.018], [4.533, 5.771, 23.903], [8.85, 9.51, 16.255], [3.207, 0.879, 23.665], [5.809, 2.393, 20.195], [9.788, 2.609, 16.127], [1.897, 8.535, 15.018], [2.437, 10.311, 16.69], [0.764, 0.996, 18.242], [7.666, 0.367, 15.237], [2.654, 4.304, 15.033], [5.671, 10.333, 13.904], [8.834, 5.507, 16.617], [3.716, 0.836, 14.357], [6.77, 1.614, 11.986], [9.38, 8.207, 12.863], [3.166, 3.301, 19.6], [5.358, 3.265, 13.296], [5.119, 7.141, 16.252], [3.9, 0.362, 18.822], [4.618, 0.081, 11.788], [9.296, 1.996, 13.636]]}, "run_times": ["melt and quench of 2 cells with the learned potential PET-MAD, 64 runs (161 atoms): 1,948 to 7,378 s each on 4 vCPUs (AMD EPYC, Intel Xeon).", "r²SCAN relaxation in VASP, 126 runs (161 atoms): 1,208 to 7,001 s each on 16 vCPUs (AMD EPYC, Intel Xeon).", "HSE06 single point in VASP, 4 runs (161 atoms): 1,937 to 2,268 s each on 16 vCPUs (AMD EPYC)."]}